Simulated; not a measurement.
{"series": "Ions by the loss of Me from SiMe₃₋ₙ(OMe)ₙ, in the gas", "what_changes": "the number of Me ligands that OMe replaces, n", "about": "These values are gathered from the members' own records, and the series may have further members that aren't given here. A pair of members is compared in the methods that have both. The methods disagree on it if two put it in opposite orders, each by more than any stated margin, and it's otherwise too close to tell if one is within that margin. Signs are counted likewise. A percentage is null where the mean size is within the margin. Agreement between methods doesn't show that they're right.", "quantities": [{"quantity": "the threshold at 0 K of dissociative attachment, with the electron on what is lost, in eV", "methods_and_checks": ["A threshold is the least energy that an electron has to bring for the parts at rest, with no barrier or resonance calculated, and a negative one means that the step gives out energy. Single points in PySCF, in a triple-zeta basis with diffuse functions (quadruple zeta for CCSD(T)), on ωB97X-D3(BJ) structures, with a shared spin–orbit shift and, unless the value is vertical, zero-point energy. A member may never have been made. Each ion has the lowest form that any start reached. Other isomers weren't searched for, and may lie lower. Thresholds of attachment aren't checked against measurements."], "members": [{"member": "e⁻ + SiMe3 → SiMe2 + CH3⁻", "ωB97M-V": 2.52, "PBE0-D3(BJ)": 2.91, "r²SCAN-D4": 2.93, "B2GP-PLYP-D3(BJ)": 2.73, "CCSD(T)": 2.59}, {"member": "e⁻ + SiMe2(OMe) → SiMe(OMe) + CH3⁻", "ωB97M-V": 2.02, "PBE0-D3(BJ)": 2.4, "r²SCAN-D4": 2.42, "B2GP-PLYP-D3(BJ)": 2.22, "CCSD(T)": 2.1}, {"member": "e⁻ + SiMe(OMe)2 → Si(OMe)2 + CH3⁻", "ωB97M-V": 1.5, "PBE0-D3(BJ)": 1.9, "r²SCAN-D4": 1.92, "B2GP-PLYP-D3(BJ)": 1.71, "CCSD(T)": 1.6}], "agreement": {"margin": 0.05, "all methods": {"on_each_member's_sign": {"agree": 3, "disagree": 0}, "on_each_pair's_order": {"agree": 3, "disagree": 0}}, "PBE0-D3(BJ) against ωB97M-V": {"on_each_member's_sign": {"agree": 3, "disagree": 0}, "on_each_pair's_order": {"agree": 3, "disagree": 0}, "mean_difference": 0.39, "mean_absolute_difference_as_percent_of_the_mean_size": 19.4, "mean_absolute_difference_in_changes_between_members_as_percent_of_their_mean_size": 2.0}, "r²SCAN-D4 against ωB97M-V": {"on_each_member's_sign": {"agree": 3, "disagree": 0}, "on_each_pair's_order": {"agree": 3, "disagree": 0}, "mean_difference": 0.41, "mean_absolute_difference_as_percent_of_the_mean_size": 20.4, "mean_absolute_difference_in_changes_between_members_as_percent_of_their_mean_size": 2.0}, "B2GP-PLYP-D3(BJ) against ωB97M-V": {"on_each_member's_sign": {"agree": 3, "disagree": 0}, "on_each_pair's_order": {"agree": 3, "disagree": 0}, "mean_difference": 0.207, "mean_absolute_difference_as_percent_of_the_mean_size": 10.3, "mean_absolute_difference_in_changes_between_members_as_percent_of_their_mean_size": 1.0}, "CCSD(T) against ωB97M-V": {"on_each_member's_sign": {"agree": 3, "disagree": 0}, "on_each_pair's_order": {"agree": 3, "disagree": 0}, "mean_difference": 0.0833, "mean_absolute_difference_as_percent_of_the_mean_size": 4.1, "mean_absolute_difference_in_changes_between_members_as_percent_of_their_mean_size": 2.9}}}, {"quantity": "the threshold at 0 K of dissociative ionisation, in eV", "methods_and_checks": ["A threshold is the least energy that an electron has to bring for the parts at rest, with no barrier or resonance calculated, and a negative one means that the step gives out energy. Single points in PySCF, in a triple-zeta basis with diffuse functions (quadruple zeta for CCSD(T)), on ωB97X-D3(BJ) structures, with a shared spin–orbit shift and, unless the value is vertical, zero-point energy. A member may never have been made. Each ion has the lowest form that any start reached. Other isomers weren't searched for, and may lie lower. The check that follows covers only the members that are marked as within it. On 16 measured thresholds of dissociative ionisation (of halomethanes, three hydrides and three carbonyls), ωB97M-V is off by a mean of 0.25 eV (2.1%), which passes the limit of 3% that was set beforehand, as do its trends."], "members": [{"member": "e⁻ + SiMe3 → SiMe2⁺ + CH3 + 2 e⁻", "ωB97M-V": 10.32, "PBE0-D3(BJ)": 10.4, "r²SCAN-D4": 10.28, "B2GP-PLYP-D3(BJ)": 10.32, "CCSD(T)": 10.49}, {"member": "e⁻ + SiMe2(OMe) → SiMe(OMe)⁺ + CH3 + 2 e⁻", "ωB97M-V": 10.0, "PBE0-D3(BJ)": 10.1, "r²SCAN-D4": 9.95, "B2GP-PLYP-D3(BJ)": 9.98, "CCSD(T)": 10.14}, {"member": "e⁻ + SiMe(OMe)2 → Si(OMe)2⁺ + CH3 + 2 e⁻", "ωB97M-V": 10.15, "PBE0-D3(BJ)": 10.24, "r²SCAN-D4": 10.06, "B2GP-PLYP-D3(BJ)": 10.09, "CCSD(T)": 10.25}], "agreement": {"margin": 0.05, "all methods": {"on_each_member's_sign": {"agree": 3, "disagree": 0}, "on_each_pair's_order": {"agree": 3, "disagree": 0}}, "PBE0-D3(BJ) against ωB97M-V": {"on_each_member's_sign": {"agree": 3, "disagree": 0}, "on_each_pair's_order": {"agree": 3, "disagree": 0}, "mean_difference": 0.09, "mean_absolute_difference_as_percent_of_the_mean_size": 0.9, "mean_absolute_difference_in_changes_between_members_as_percent_of_their_mean_size": 6.2}, "r²SCAN-D4 against ωB97M-V": {"on_each_member's_sign": {"agree": 3, "disagree": 0}, "on_each_pair's_order": {"agree": 3, "disagree": 0}, "mean_difference": -0.06, "mean_absolute_difference_as_percent_of_the_mean_size": 0.6, "mean_absolute_difference_in_changes_between_members_as_percent_of_their_mean_size": 15.6}, "B2GP-PLYP-D3(BJ) against ωB97M-V": {"on_each_member's_sign": {"agree": 3, "disagree": 0}, "on_each_pair's_order": {"agree": 3, "disagree": 0}, "mean_difference": -0.0267, "mean_absolute_difference_as_percent_of_the_mean_size": 0.3, "mean_absolute_difference_in_changes_between_members_as_percent_of_their_mean_size": 18.8}, "CCSD(T) against ωB97M-V": {"on_each_member's_sign": {"agree": 3, "disagree": 0}, "on_each_pair's_order": {"agree": 3, "disagree": 0}, "mean_difference": 0.137, "mean_absolute_difference_as_percent_of_the_mean_size": 1.3, "mean_absolute_difference_in_changes_between_members_as_percent_of_their_mean_size": 21.9}}}, {"quantity": "the threshold at 0 K of dissociative attachment, with the electron on what remains, in eV", "methods_and_checks": ["A threshold is the least energy that an electron has to bring for the parts at rest, with no barrier or resonance calculated, and a negative one means that the step gives out energy. Single points in PySCF, in a triple-zeta basis with diffuse functions (quadruple zeta for CCSD(T)), on ωB97X-D3(BJ) structures, with a shared spin–orbit shift and, unless the value is vertical, zero-point energy. A member may never have been made. Each ion has the lowest form that any start reached. Other isomers weren't searched for, and may lie lower. Thresholds of attachment aren't checked against measurements."], "members": [{"member": "e⁻ + SiMe3 → SiMe2⁻ + CH3", "ωB97M-V": 2.25, "PBE0-D3(BJ)": 2.28, "r²SCAN-D4": 2.14, "B2GP-PLYP-D3(BJ)": 2.27, "CCSD(T)": 2.2}, {"member": "e⁻ + SiMe2(OMe) → SiMe(OMe)⁻ + CH3", "ωB97M-V": 2.08, "PBE0-D3(BJ)": 2.11, "r²SCAN-D4": 1.99, "B2GP-PLYP-D3(BJ)": 2.12, "CCSD(T)": 2.05}], "agreement": {"margin": 0.05, "all methods": {"on_each_member's_sign": {"agree": 2, "disagree": 0}, "on_each_pair's_order": {"agree": 1, "disagree": 0}}, "PBE0-D3(BJ) against ωB97M-V": {"on_each_member's_sign": {"agree": 2, "disagree": 0}, "on_each_pair's_order": {"agree": 1, "disagree": 0}, "mean_difference": 0.03, "mean_absolute_difference_as_percent_of_the_mean_size": 1.4, "mean_absolute_difference_in_changes_between_members_as_percent_of_their_mean_size": 0.0}, "r²SCAN-D4 against ωB97M-V": {"on_each_member's_sign": {"agree": 2, "disagree": 0}, "on_each_pair's_order": {"agree": 1, "disagree": 0}, "mean_difference": -0.1, "mean_absolute_difference_as_percent_of_the_mean_size": 4.6, "mean_absolute_difference_in_changes_between_members_as_percent_of_their_mean_size": 11.8}, "B2GP-PLYP-D3(BJ) against ωB97M-V": {"on_each_member's_sign": {"agree": 2, "disagree": 0}, "on_each_pair's_order": {"agree": 1, "disagree": 0}, "mean_difference": 0.03, "mean_absolute_difference_as_percent_of_the_mean_size": 1.4, "mean_absolute_difference_in_changes_between_members_as_percent_of_their_mean_size": 11.8}, "CCSD(T) against ωB97M-V": {"on_each_member's_sign": {"agree": 2, "disagree": 0}, "on_each_pair's_order": {"agree": 1, "disagree": 0}, "mean_difference": -0.04, "mean_absolute_difference_as_percent_of_the_mean_size": 1.8, "mean_absolute_difference_in_changes_between_members_as_percent_of_their_mean_size": 11.8}}}]}